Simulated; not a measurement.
{"formula": "Ba3SnP3", "space_group": "Pnma", "property": "Bader charges", "method": {"name": "r²SCAN+rVV10, with Bader's analysis of the density", "program": "our DFT code", "known_error": "In our tests on over 100 crystals, our DFT code's and VASP's mean charges of an element differed by 0.01 e in the median, and by about 0.3 e at most, in perchlorates, where our DFT code's match a calculation with all the electrons."}, "notes": ["Sites are numbered by element in the order of the structure's list, and are given only where an element's atoms differ by 0.05 e or more.", "A Bader charge is not an oxidation state: in a salt it's usually smaller, and in an alloy it also counts how the atoms share the space.", "Our own script averages the atoms' charges, and gives any maximum of the density on a bond between two like atoms of a non-metal or metalloid to those atoms.", "Electrons between the atoms, as in an electride, count as an atom's unless the density has a maximum there.", "The values leave out spin–orbit coupling."], "caution": "The crystal's structure or ground state is in some doubt; see the notes after the results.", "structure": {"cell": {"a": 13.22, "b": 4.849, "c": 13.717}, "sites": [["Ba", "4c", 0.0787, 0.25, 0.1075], ["Ba", "4c", 0.2799, 0.25, 0.2991], ["Ba", "4c", 0.3611, 0.25, 0.9937], ["Sn", "4c", 0.0488, 0.25, 0.6946], ["P", "4c", 0.028, 0.25, 0.3425], ["P", "4c", 0.0888, 0.25, 0.8794], ["P", "4c", 0.2343, 0.25, 0.6244]], "relaxed_in": "r²SCAN+rVV10", "starting_structure": "a calculated one from the Alexandria database"}, "values": {"mean_charges_e": {"Ba": 1.32, "Sn": 0.53, "P": -1.5}, "charges_of_unlike_sites_e": {"P1": -1.36, "P2": -1.57, "P3": -1.56}, "mean_basin_volumes_Å3": {"Ba": 28.7, "Sn": 24.8, "P": 36.3}}, "ground_state": {"method": "r²SCAN+rVV10", "program": "our DFT code", "energy_above_hull_meV_per_atom": 38, "magnetic_order": "none"}, "notes_on_the_results": {"notes": ["The remaining notes are on the crystal's structure and ground state.", "The crystal lies 38 meV per atom above another structure of this formula, one from the Materials Project in space group P2_1/c."]}, "run_times": {"this_property": ["Our DFT code, r²SCAN+rVV10 single point with Bader charges (28 atoms, 108 k-points): 20 s on 16 vCPUs (AMD EPYC)."]}}